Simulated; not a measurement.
{"material": "amorphous SiO₂/largely crystalline HfO₂ with an oxide layer of 75% Sn and 25% Li", "family": "dipole layers between amorphous silica and largely crystalline hafnia", "design": {"dopant": "Sn", "codopant": "Li", "share": 25}, "added_cations_1e14_per_cm2": {"Li": 1.81, "Sn": 5.44}, "method": "Learned potentials made this structure. NEP89 quenched the two films, and PET-MAD relaxed them, and then, with every mass set to 25 u, melted the middle of the stack at 5000 K, held it at 3200 K for 4.5 ps, cooled it to 1400 K in 9 ps and then to 100 K, and relaxed it. r²SCAN at 500 eV (PAW, Γ point, dipole correction) then relaxed it for up to 12 steps, towards 0.12 eV/Å. Atoms tagged 0 stayed where the potentials put them, and those tagged 2 moved as one body. The undoped stacks' and crystalline oxides' values were calculated beforehand in the DFT code, with the same PAW files. A threshold shift is the vacuum step of a blank, which is the same stack with a layer of HfO₂, less this stack's.", "check_against_measurements": "This method missed its check: for six elements, differences between mean shifts were 0.32 V off, where 0.25 was allowed and predicting no change gives 0.44. That supports a large change's direction, and not its size. The other quantities are unchecked. No measured shift was compared for Li. No measured shift was compared for Sn.", "limits": "There is no silicon channel, gate metal or fixed charge, and the layer was put at the interface by hand. The potentials have no explicit long-range electrostatics. PET-MAD's energies favour large dipoles more than r²SCAN's do, so it probably exaggerates differences between layers. The slab's free faces can set its gap. The melt's height is fixed by an assumed volume for each oxide, which the added thickness mostly repeats.", "note": "This is one small glass. Its step scatters from glass to glass by 0.6 to 1.2 V, depending on the layer, so only the mean of many is a prediction. A state's shares are as the DFT code divides it among the atoms, and another division would give other shares.", "zero_of_the_shifts": "The blank only adds HfO₂ to HfO₂, which should shift nothing, yet its vacuum step lies 0.26 ± 0.05 V from that of the stack with no layer, for an unknown cause. So the zero of these shifts is unsure by about that much, and those from the blank were mostly more negative than the measured ones.", "threshold_shift_of_all_cells_V": {"mean": -0.307, "standard_error": 0.076, "cells": 122, "mean_from_the_stack_with_no_layer": -0.059}, "r2SCAN": {"vacuum_step_hafnia_less_silica_eV": -1.002, "slab_gap_eV": 1.811, "highest_filled_state_shares": {"Si": 0.05, "O": 0.93, "Hf": 0.0, "Li": 0.02, "Sn": 0.0}, "lowest_empty_state_shares": {"Si": 0.04, "O": 0.59, "Hf": 0.02, "Li": 0.0, "Sn": 0.35}, "threshold_shift_V": -0.85, "largest_force_left_eV_per_angstrom": 0.095, "dopants": {"Li": {"effective_coordination_number": 3.17, "oxygen_bond_angstrom": 1.936, "share_of_its_oxygens_on_Si": 0.43, "share_of_its_oxygens_on_Hf": 0.57}, "Sn": {"effective_coordination_number": 4.98, "oxygen_bond_angstrom": 2.029, "share_of_its_oxygens_on_Si": 0.44, "share_of_its_oxygens_on_Hf": 0.56}}, "Si_O_Si_bridges": 42, "oxygens_on_one_Si": 12, "O_O_bonds": 0}, "structure_from_the_learned_potentials": {"cell_angstrom": [10.5, 10.5, 29.0], "elements": "Si Si Si O O O O O Si O O O O O O O O O Si O Si O O O Si O O O O O Si O Si O O Si Si O Si Si Si O O O Si O O O Si O O Si O Si Si O O O O O O O O Si O O O Si Si O Si Si Hf O O Hf Hf O Hf O O O O O O Hf O Hf O Hf Hf O O Hf Hf O O O O Hf O O Hf O O O O Hf Hf Hf O Hf O O O O O Hf O O O O O Hf O Hf Hf O Hf O O O Hf O Hf O O O O O Hf O O O O O O Li O Sn O O O O O Sn Sn O Sn Li O Sn O O Sn", "tags": "101000110010010110110100101010110101100011110110011011010001100101011000122122212221121222221212122211121121112211112121112121221111222221211121111111111111111111111", "positions_angstrom": [[4.214, 8.55, 13.069], [5.356, 6.507, 6.023], [5.579, 1.476, 9.364], [4.18, 5.397, 5.862], [1.628, 4.806, 5.79], [1.114, 8.47, 7.957], [4.709, 2.355, 10.493], [1.849, 3.677, 14.444], [8.049, 5.33, 6.235], [6.78, 2.412, 8.688], [4.282, 2.368, 13.802], [6.089, 2.103, 6.171], [2.906, 4.525, 8.086], [2.986, 0.956, 12.141], [0.042, 10.028, 6.158], [8.414, 4.362, 14.014], [4.203, 5.451, 10.44], [6.75, 5.894, 5.43], [2.977, 5.589, 9.344], [4.952, 7.292, 12.37], [1.043, 8.726, 6.365], [5.543, 7.693, 9.958], [2.514, 9.02, 5.806], [9.442, 9.755, 8.491], [0.648, 1.793, 9.603], [4.476, 9.098, 7.709], [2.676, 8.597, 12.537], [7.927, 3.803, 6.743], [0.532, 10.263, 12.747], [8.487, 1.21, 6.94], [0.244, 4.717, 10.641], [2.222, 1.733, 9.897], [0.017, 8.71, 9.115], [10.288, 4.937, 12.208], [3.513, 2.834, 6.149], [3.922, 0.797, 13.444], [9.988, 0.844, 12.144], [0.571, 7.324, 5.704], [4.574, 1.642, 6.522], [4.758, 7.742, 8.543], [3.226, 2.176, 11.083], [10.173, 0.882, 10.54], [6.15, 0.185, 10.018], [8.472, 0.487, 12.68], [0.358, 5.767, 6.144], [0.288, 3.298, 9.969], [0.79, 8.835, 10.588], [5.62, 6.753, 7.606], [9.351, 6.058, 8.669], [1.556, 5.565, 10.197], [9.232, 5.148, 10.015], [4.083, 9.208, 6.128], [2.837, 3.521, 11.969], [9.512, 7.747, 14.191], [9.804, 0.37, 7.362], [9.572, 7.452, 9.408], [4.896, 7.964, 5.404], [0.142, 5.61, 7.764], [4.504, 1.344, 8.127], [6.681, 5.575, 11.323], [4.144, 4.957, 13.968], [0.369, 1.413, 8.067], [4.37, 0.25, 5.705], [3.253, 3.659, 13.566], [9.456, 5.36, 5.408], [0.305, 7.759, 13.162], [3.315, 7.041, 8.71], [1.095, 8.841, 12.21], [5.349, 6.465, 11.025], [8.207, 6.273, 7.555], [3.06, 4.377, 6.463], [7.349, 2.369, 7.152], [6.474, 7.407, 18.257], [9.939, 5.061, 23.54], [6.443, 7.868, 23.595], [8.228, 10.144, 19.445], [1.193, 9.019, 23.164], [9.941, 10.311, 23.541], [8.19, 3.769, 23.169], [2.875, 6.438, 16.284], [1.191, 7.549, 21.774], [1.19, 5.025, 21.582], [2.94, 5.062, 23.536], [8.199, 8.62, 17.936], [9.936, 8.873, 19.755], [2.941, 1.186, 22.066], [10.085, 4.148, 16.098], [8.193, 9.018, 23.169], [6.438, 2.619, 23.596], [6.44, 1.182, 22.071], [1.191, 3.769, 23.164], [8.189, 2.298, 21.782], [9.269, 9.162, 14.912], [2.942, 6.436, 22.066], [8.206, 4.804, 19.484], [4.7, 10.275, 21.583], [6.316, 8.858, 19.632], [2.942, 7.872, 23.591], [4.696, 5.026, 21.584], [4.692, 3.769, 23.166], [7.818, 3.613, 17.319], [2.859, 6.142, 19.877], [1.133, 10.095, 19.431], [8.192, 7.548, 21.78], [8.432, 1.197, 18.045], [9.886, 6.161, 19.933], [8.19, 5.022, 21.586], [2.851, 7.324, 18.185], [9.957, 7.523, 18.302], [2.821, 2.115, 18.262], [4.694, 7.55, 21.778], [9.939, 1.183, 22.068], [1.152, 8.617, 17.906], [9.866, 3.631, 19.221], [3.069, 8.894, 19.524], [6.59, 6.192, 19.904], [8.19, 10.273, 21.586], [4.836, 10.047, 16.134], [6.44, 5.059, 23.543], [9.542, 1.759, 15.409], [8.307, 6.106, 17.867], [1.049, 6.125, 18.011], [1.19, 10.275, 21.582], [10.008, 2.447, 17.526], [9.944, 7.871, 23.592], [4.706, 10.089, 19.328], [4.695, 9.019, 23.166], [1.189, 2.298, 21.774], [1.187, 4.741, 19.449], [0.951, 1.055, 17.965], [6.446, 0.956, 19.962], [3.607, 0.38, 17.545], [6.442, 6.433, 22.07], [4.692, 2.3, 21.776], [9.94, 6.434, 22.067], [6.442, 10.309, 23.544], [2.942, 10.312, 23.534], [5.998, 0.292, 17.666], [2.939, 2.622, 23.59], [4.764, 6.046, 18.114], [4.695, 4.624, 19.496], [2.918, 3.622, 19.733], [9.942, 2.621, 23.593], [9.942, 0.795, 20.032], [4.919, 10.035, 12.849], [10.387, 2.312, 12.651], [4.481, 8.213, 14.668], [1.431, 5.066, 16.374], [6.457, 0.21, 15.078], [8.343, 5.542, 12.332], [1.443, 3.503, 17.693], [6.477, 6.247, 15.931], [4.71, 2.993, 18.015], [4.781, 8.447, 17.442], [6.55, 3.645, 19.664], [8.329, 0.337, 14.694], [4.564, 6.285, 15.379], [2.922, 0.946, 19.929], [10.343, 3.376, 14.251], [6.618, 10.311, 11.651], [3.424, 0.19, 14.83], [6.587, 2.151, 18.221], [8.272, 7.288, 13.201], [9.594, 6.68, 15.427], [8.265, 5.199, 15.988]]}, "structure_after_r2SCAN": {"cell_angstrom": [10.5, 10.5, 29.0], "elements": "Si Si Si O O O O O Si O O O O O O O O O Si O Si O O O Si O O O O O Si O Si O O Si Si O Si Si Si O O O Si O O O Si O O Si O Si Si O O O O O O O O Si O O O Si Si O Si Si Hf O O Hf Hf O Hf O O O O O O Hf O Hf O Hf Hf O O Hf Hf O O O O Hf O O Hf O O O O Hf Hf Hf O Hf O O O O O Hf O O O O O Hf O Hf Hf O Hf O O O Hf O Hf O O O O O Hf O O O O O O Li O Sn O O O O O Sn Sn O Sn Li O Sn O O Sn", "tags": "101000110010010110110100101010110101100011110110011011010001100101011000122122212221121222221212122211121121112211112121112121221111222221211121111111111111111111111", "positions_angstrom": [[4.252, 8.357, 12.951], [5.356, 6.507, 6.023], [5.622, 1.419, 9.33], [4.18, 5.397, 5.862], [1.628, 4.806, 5.79], [1.114, 8.47, 7.957], [4.808, 2.276, 10.496], [1.91, 3.545, 14.333], [8.049, 5.33, 6.235], [6.78, 2.412, 8.688], [4.293, 2.139, 13.666], [6.089, 2.103, 6.171], [2.906, 4.525, 8.086], [3.013, 0.814, 11.93], [0.042, 10.028, 6.158], [8.382, 4.207, 13.745], [4.253, 5.35, 10.338], [6.75, 5.894, 5.43], [2.999, 5.577, 9.321], [4.974, 7.07, 12.305], [1.043, 8.726, 6.365], [5.548, 7.661, 9.948], [2.514, 9.02, 5.806], [9.442, 9.755, 8.491], [0.715, 1.776, 9.574], [4.476, 9.098, 7.709], [2.715, 8.406, 12.434], [7.927, 3.803, 6.743], [0.618, 10.135, 12.726], [8.487, 1.21, 6.94], [0.322, 4.652, 10.634], [2.298, 1.83, 9.761], [0.017, 8.71, 9.115], [10.383, 4.825, 12.207], [3.513, 2.834, 6.149], [3.931, 0.591, 13.236], [10.102, 0.704, 12.066], [0.571, 7.324, 5.704], [4.574, 1.642, 6.522], [4.758, 7.742, 8.543], [3.296, 2.116, 10.989], [10.346, 0.744, 10.471], [6.2, 0.094, 9.896], [8.565, 0.358, 12.525], [0.358, 5.767, 6.144], [0.241, 3.257, 9.92], [0.818, 8.734, 10.563], [5.62, 6.753, 7.606], [9.351, 6.058, 8.669], [1.6, 5.524, 10.193], [9.291, 5.167, 10.056], [4.083, 9.208, 6.128], [2.893, 3.425, 11.9], [9.52, 7.631, 14.087], [9.804, 0.37, 7.362], [9.544, 7.461, 9.389], [4.896, 7.964, 5.404], [0.142, 5.61, 7.764], [4.504, 1.344, 8.127], [6.74, 5.482, 11.136], [4.293, 4.698, 13.931], [0.369, 1.413, 8.067], [4.37, 0.25, 5.705], [3.329, 3.483, 13.492], [9.456, 5.36, 5.408], [0.348, 7.631, 13.115], [3.315, 7.041, 8.71], [1.141, 8.705, 12.173], [5.395, 6.353, 10.925], [8.207, 6.273, 7.555], [3.06, 4.377, 6.463], [7.349, 2.369, 7.152], [6.478, 7.125, 17.886], [9.91, 4.738, 23.122], [6.413, 7.545, 23.178], [8.178, 9.834, 19.019], [1.163, 8.696, 22.747], [9.912, 9.988, 23.124], [8.161, 3.446, 22.752], [2.786, 6.354, 15.878], [1.162, 7.226, 21.356], [1.16, 4.702, 21.164], [2.91, 4.738, 23.118], [8.145, 8.314, 17.533], [9.888, 8.582, 19.315], [2.912, 0.863, 21.648], [10.071, 4.011, 15.832], [8.164, 8.695, 22.751], [6.408, 2.296, 23.179], [6.411, 0.859, 21.653], [1.161, 3.446, 22.746], [8.159, 1.975, 21.365], [9.236, 9.043, 14.79], [2.912, 6.112, 21.648], [8.174, 4.465, 19.114], [4.67, 9.952, 21.166], [6.325, 8.549, 19.289], [2.912, 7.548, 23.174], [4.667, 4.703, 21.166], [4.662, 3.446, 22.749], [7.77, 3.327, 16.928], [2.924, 5.833, 19.422], [1.087, 9.802, 19.024], [8.162, 7.225, 21.362], [8.413, 0.876, 17.566], [9.862, 5.856, 19.533], [8.161, 4.699, 21.168], [2.745, 7.102, 17.791], [9.914, 7.209, 17.876], [2.815, 1.812, 17.874], [4.664, 7.227, 21.36], [9.909, 0.86, 21.651], [1.101, 8.342, 17.494], [9.839, 3.338, 18.843], [2.991, 8.618, 19.166], [6.453, 5.845, 19.478], [8.161, 9.95, 21.169], [4.847, 9.76, 15.816], [6.411, 4.736, 23.125], [9.597, 1.622, 15.107], [8.261, 5.8, 17.565], [1.028, 5.839, 17.645], [1.16, 9.952, 21.164], [10.025, 2.15, 17.173], [9.915, 7.548, 23.174], [4.683, 9.756, 18.977], [4.665, 8.696, 22.749], [1.159, 1.975, 21.357], [1.173, 4.436, 19.05], [0.964, 0.749, 17.545], [6.427, 0.662, 19.559], [3.632, 0.06, 17.218], [6.413, 6.11, 21.652], [4.662, 1.977, 21.359], [9.911, 6.111, 21.65], [6.412, 9.986, 23.127], [2.913, 9.989, 23.117], [6.043, -0.078, 17.333], [2.91, 2.298, 23.172], [4.784, 5.604, 17.472], [4.682, 4.327, 19.053], [2.922, 3.323, 19.328], [9.912, 2.298, 23.176], [9.901, 0.523, 19.585], [4.936, 9.837, 12.653], [10.53, 2.188, 12.476], [4.57, 8.016, 14.53], [1.48, 4.854, 16.008], [6.426, 0.121, 14.773], [8.386, 5.457, 12.149], [1.429, 3.209, 17.324], [6.578, 6.184, 15.605], [4.702, 2.668, 17.592], [4.748, 8.141, 17.181], [6.518, 3.314, 19.261], [8.321, 0.22, 14.53], [4.61, 6.054, 15.329], [2.888, 0.654, 19.531], [10.404, 3.318, 14.0], [6.718, 10.164, 11.504], [3.387, -0.064, 14.578], [6.568, 1.835, 17.806], [8.333, 7.188, 13.027], [9.564, 6.561, 15.32], [8.225, 4.973, 15.69]]}, "run_times": ["melt and quench of 2 cells with the learned potential PET-MAD, 64 runs (165 atoms): 2,043 to 7,352 s each on 4 vCPUs (AMD EPYC, Intel Xeon).", "r²SCAN relaxation, 126 runs (165 atoms): 115 to 735 s each on 16 vCPUs (AMD EPYC, Intel Xeon).", "HSE06 single point, 3 runs (165 atoms): 440 to 572 s each on 16 vCPUs (AMD EPYC)."]}